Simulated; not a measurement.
{"series": "The size of Re on a site of Al in metals", "what_changes": "the host", "about": "These values are gathered from the members' own records, and the series may have further members that aren't given here. A pair of members is compared in the methods that have both. The methods disagree on it if two put it in opposite orders, each by more than any stated margin, and it's otherwise too close to tell if one is within that margin. Signs are counted likewise. A percentage is null where the mean size is within the margin. Agreement between methods doesn't show that they're right.", "quantities": [{"quantity": "the relaxation volume, in Å³", "methods_and_checks": ["Plane-wave PAW DFT, from supercells' stresses, with each method on its own lattice. On about 4×4×4 k-points the main method (PBEsol, or RPBE in Fe, Co and Ni) missed 63 measured volumes of solutes and vacancies in elemental metals by just over 25% of their mean size on average, with every clear sign right, which narrowly fails a mark that was set beforehand. It was worst in iron and for both vacancies that were checked, whose contractions came out about twice the measured ones. No compound was checked. The series' departures from straight lines depend on the k-mesh, and are unsure."], "members": [{"member": "B2 NiAl", "PBEsol": 3.0, "r²SCAN": 3.6, "RPBE": 3.0}, {"member": "B2 RuAl", "PBEsol": 2.1, "r²SCAN": 2.4, "RPBE": 2.0}, {"member": "L1₂ Al3Sc", "PBEsol": -1.3, "r²SCAN": -1.1, "RPBE": -1.4}, {"member": "θ-phase CuAl2", "PBEsol": -5.5, "r²SCAN": -4.8, "RPBE": -5.9}], "agreement": {"margin": 0.7, "all methods": {"on_each_member's_sign": {"agree": 4, "disagree": 0}, "on_each_pair's_order": {"agree": 6, "disagree": 0}}, "r²SCAN against PBEsol": {"on_each_member's_sign": {"agree": 4, "disagree": 0}, "on_each_pair's_order": {"agree": 6, "disagree": 0}, "mean_difference": 0.45, "mean_absolute_difference_as_percent_of_the_mean_size": 15.1, "mean_absolute_difference_in_changes_between_members_as_percent_of_their_mean_size": 6.2}, "RPBE against PBEsol": {"on_each_member's_sign": {"agree": 4, "disagree": 0}, "on_each_pair's_order": {"agree": 6, "disagree": 0}, "mean_difference": -0.15, "mean_absolute_difference_as_percent_of_the_mean_size": 5.0, "mean_absolute_difference_in_changes_between_members_as_percent_of_their_mean_size": 4.2}}}]}